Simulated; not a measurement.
{"formula": "C8H9NO", "space_group": "P-1", "property": "relaxed structure and formation energy", "method": {"name": "r²SCAN+rVV10", "program": "dft", "known_error": "On molecular and organic crystals with hydrogen in our tests, none with a Hubbard U, it put 14 formation energies 0.1 eV per atom below their measured enthalpies, and made volumes 5% too small, on average. Its competing phases and elements may have used any of our builds. Put on one zero, their energies agreed within 0.13 meV per atom in nine of ten, but about one magnetic run in fifty ended in another state."}, "notes": ["The hull is built from a list of measured and predicted phases of these elements, in the same method. Most of those were relaxed by a learned potential and then loosely by DFT, which in a few left the potential's cell as it was.", "The formation energy leaves out zero-point energy, which matters with so much hydrogen, and in our tests those of compounds rich in N–H bonds lay 0.06 to 0.19 eV per atom below their measured enthalpies.", "The cohesive energy is relative to free atoms, and not to free molecules.", "An organic compound can lie far above the hull and still keep, since its bonds change only over high barriers.", "The groups are judged by their atoms' distances, and leave out bonds to metals.", "A label such as C1 counts that element's sites, in the structure's order.", "The formation energy is relative to graphite, H₂ molecules, O₂ molecules and N₂ molecules.", "Our list of phases has no other structure of this formula, so none was compared.", "In a crystal of molecules, the gap in r²SCAN+rVV10 was typically 35 to 45% narrower than by G₀W₀ in our tests."], "structure": {"cell": {"a": 6.615, "b": 6.785, "c": 7.647, "alpha": 94.41, "beta": 103.36, "gamma": 92.77}, "sites": [["C", "2i", 0.017, 0.4925, 0.2832], ["C", "2i", 0.0471, 0.6625, 0.1999], ["C", "2i", 0.175, 0.3624, 0.3214], ["C", "2i", 0.2341, 0.7069, 0.1524], ["C", "2i", 0.271, 0.8915, 0.0654], ["C", "2i", 0.2938, 0.1044, 0.5163], ["C", "2i", 0.3613, 0.4012, 0.2697], ["C", "2i", 0.3887, 0.5725, 0.1875], ["H", "2i", -0.0092, 0.1472, 0.4103], ["H", "2i", 0.0765, 0.2362, 0.827], ["H", "2i", 0.1278, 0.5391, 0.6771], ["H", "2i", 0.1586, 0.9996, 0.0814], ["H", "2i", 0.2597, 0.86, 0.9207], ["H", "2i", 0.4267, 0.9606, 0.1253], ["H", "2i", 0.4514, 0.1683, 0.5251], ["H", "2i", 0.4833, 0.2984, 0.2928], ["H", "2i", 0.4657, 0.3974, 0.8514], ["O", "2i", 0.2635, 0.9594, 0.5983], ["N", "2i", 0.1419, 0.1959, 0.4127]], "relaxed_in": "r²SCAN+rVV10", "before_relaxation": {"source": "a measured one from the Crystallography Open Database", "space_group": "P-1", "cell": {"a": 6.551, "b": 6.919, "c": 8.027, "alpha": 93.73, "beta": 102.78, "gamma": 91.77}, "sites": [["C", "2i", 0.0218, 0.4873, 0.2869], ["C", "2i", 0.0526, 0.649, 0.2003], ["C", "2i", 0.1785, 0.3565, 0.325], ["C", "2i", 0.2398, 0.6849, 0.1506], ["C", "2i", 0.2752, 0.861, 0.058], ["C", "2i", 0.2947, 0.1124, 0.5261], ["C", "2i", 0.3656, 0.3874, 0.2732], ["C", "2i", 0.394, 0.5507, 0.1888], ["H", "2i", 0.0186, 0.1442, 0.3986], ["H", "2i", 0.0542, 0.2648, 0.8251], ["H", "2i", 0.1044, 0.5333, 0.6805], ["H", "2i", 0.1764, 0.9561, 0.0745], ["H", "2i", 0.2566, 0.8247, 0.938], ["H", "2i", 0.415, 0.9146, 0.1027], ["H", "2i", 0.4305, 0.1656, 0.5438], ["H", "2i", 0.4705, 0.2989, 0.2951], ["H", "2i", 0.4796, 0.4285, 0.8434], ["O", "2i", 0.2656, 0.9712, 0.6064], ["N", "2i", 0.1442, 0.1937, 0.4157]]}}, "values": {"formation_energy_eV_per_atom": -0.174, "energy_above_hull_meV_per_atom": 142, "cohesive_energy_eV_per_atom": 4.93, "band_gap_eV": 3.58, "gap_is_direct": false, "least_direct_gap_eV": 3.62, "density_g_per_cm3": 1.35, "volume_Å3_per_atom": 8.74, "magnetic_order": "none", "covalent_groups_of_non_metals_per_formula_unit": {"C8H9NO": 1}, "dimensions_of_bonding": 0, "is_polar": false, "nearest_neighbours_Å": {"H–N": 1.03, "C–H": 1.08, "C–O": 1.24, "C–C": 1.39}, "neighbours": {"C1, C2, C7 and C8": "1 H at 1.08 to 1.09 Å and 2 C at 1.39 to 1.40 Å (C–C–C 119 to 122°)", "C3": "2 C at 1.39 and 1.40 Å and 1 N at 1.41 Å", "C4": "3 C (1 at 1.39, 1 at 1.40 and 1 at 1.50 Å)", "C5": "3 H (2 at 1.09 and 1 at 1.10 Å) and 1 C at 1.50 Å", "C6": "1 H at 1.10 Å, 1 O at 1.24 Å and 1 N at 1.34 Å (O–C–N 124°)", "H1": "1 N at 1.03 Å, facing 1 O at 1.78 Å (N–H···O 175°)", "H2, H3, H4, H5, H6, H7, H8 and H9": "1 C at 1.08 to 1.10 Å", "O": "1 C at 1.24 Å", "N": "1 H at 1.03 Å and 2 C at 1.34 and 1.41 Å (C–N–C 124°)"}, "lowest_mixture_of_other_formulas": [{"formula": "NH3·H2O", "space_group": "Pbca", "share_of_atoms": 0.368, "formation_energy_eV_per_atom": -0.675}, {"formula": "C", "share_of_atoms": 0.368}, {"formula": "CH4", "space_group": "I-43m", "share_of_atoms": 0.263, "formation_energy_eV_per_atom": -0.258, "structure_is_from": "the Materials Project"}], "energy_above_that_mixture_meV_per_atom": 142}, "measured": ["Measured at 153 K: a = 6.551 Å, b = 6.919 Å, c = 8.027 Å, α = 93.73°, β = 102.78° and γ = 91.77° (source paper unknown; COD 7125949). The relaxed volume is 6.1% smaller. In the measured cell, the relaxed fractional coordinates put every atom but H within 0.22 Å of its measured place, and every H within 0.36 Å. A measured place of H is often rough, above all where it was found with X-rays, which hardly see H and put it too near the atom that it is bonded to.", "Measured: volume 9.31 Å³/atom (153 K, diffraction)."], "notes_on_the_results": {"notes": ["DFT reaches this structure both by itself and after a learned potential has taken the relaxation's first steps. No distortion of lower symmetry was looked for, except any that an order of spins or orbitals brings, so the crystal may be unstable against one.", "Its volume ends 6% smaller than in the measured structure from which it began. The calculation leaves out thermal and zero-point expansion.", "The strongest bonds, judged by their lengths, form separate C₈H₉ON groups, and the shortest contact between those is H–O at 1.78 Å. Between atoms other than H it is O–N at 2.81 Å.", "No moments survive from a start with parallel spins.", "The band gap is indirect, from the zone-boundary point k = (0.5, 0, −0.5) to the zone-boundary point k = (0.5, 0, 0). The least direct gap lies at the zone-boundary point k = (0.5, 0, 0). Here k is in the reciprocal axes of the conventional cell."]}, "run_times": {"relaxation_and_ground_state": ["The learned potential PET-MAD, first guess at the structure, which DFT may not use (38 atoms): 34 s on 4 vCPUs (AMD EPYC).", "r²SCAN+rVV10 single point, 2 runs (38 atoms, 32 k-points, spin-polarised): 12 to 18 s each on 16 vCPUs (Intel Xeon).", "r²SCAN+rVV10 relaxation, 5 runs (38 atoms): from 9 s (36 k-points, 2 steps) to 49 s (32 k-points, 16 steps) on 16 vCPUs (Intel Xeon), summing to 2.0 min.", "r²SCAN+rVV10 single point with band energies, 3 runs (38 atoms, 36 k-points): from 6 s (bands at 15 k-points) to 21 s (bands at 141 k-points) on 16 vCPUs (Intel Xeon), summing to 38 s.", "Together these used 53 vCPU-minutes."]}}